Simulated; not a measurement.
{"formula": "Sr2GaAl", "space_group": "P2_1/m", "property": "Bader charges", "method": {"name": "r²SCAN, with Bader's analysis of the density", "program": "our DFT code", "known_error": "In our tests on over 100 crystals, our DFT code's and VASP's mean charges of an element differed by 0.01 e in the median, and by about 0.3 e at most, in perchlorates, where our DFT code's match a calculation with all the electrons."}, "notes": ["A Bader charge is not an oxidation state: in a salt it's usually smaller, and in an alloy it also counts how the atoms share the space.", "Our own script averages the atoms' charges, and gives any maximum of the density on a bond between two like atoms of a non-metal or metalloid to those atoms.", "Electrons between the atoms, as in an electride, count as an atom's unless the density has a maximum there."], "structure": {"cell": {"a": 6.452, "b": 4.462, "c": 9.446, "beta": 106.98}, "sites": [["Sr", "2e", 0.2088, 0.25, 0.4261], ["Sr", "2e", 0.7173, 0.25, 0.9318], ["Ga", "2e", 0.1666, 0.25, 0.7787], ["Al", "2e", 0.6651, 0.25, 0.2773]], "relaxed_in": "r²SCAN", "starting_structure": "a calculated one from the Alexandria database"}, "values": {"mean_charges_e": {"Sr": 1.29, "Ga": -1.96, "Al": -0.62}, "mean_basin_volumes_Å3": {"Sr": 24.1, "Ga": 44.4, "Al": 37.5}}, "ground_state": {"method": "r²SCAN", "program": "our DFT code", "energy_above_hull_meV_per_atom": 34, "magnetic_order": "none"}, "run_times": {"this_property": ["Our DFT code, r²SCAN single point with Bader charges (8 atoms, 360 k-points): 10 s on 16 vCPUs (AMD EPYC)."]}}